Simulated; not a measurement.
{"material": "Er₃Si₅ on CdSe(10-10)", "family": "semiconductors under one contact", "design": {"semiconductor": "CdSe", "face": "(10-10)", "contact": "Er3Si5"}, "name": "Er₃Si₅ on CdSe(10-10)", "semiconductor": "CdSe", "semiconductor_face": "(10-10)", "contact": "Er3Si5", "contact_structure": "AlB₂ type with ordered vacancies", "contact_space_group": "P-62m", "spin": "none, so any magnetic order is left out", "terminating_element": null, "segregated_element": null, "method": "Periodic cells of alternating semiconductor and contact, each with two interfaces and its own orientation of the contact, which takes the strain. The learned potential PET-MAD chose each cell's endings and arrangement. Our DFT code then relaxed all but the semiconductor's middle in r²SCAN (PAW, 480 eV). A barrier joins r²SCAN's Fermi level to the bulk's HSE06 band edges through the electrostatic potential in that middle, with spin–orbit coupling in the valence edge. It and the interface energy are means of the cell's two interfaces. The interface energy is against the bulk semiconductor and the strained contact, whose strain energy is the learned potential's, at the chemical potentials given, and against the pure element for any added atoms. A relaxation has settled once its forces are under 0.12 eV/Å and the next step promises under 0.03 eV, or once they are under 0.35 eV/Å and two steps have gained under 0.03 eV.", "check_against_measurements": {"summary": "The calculated electron barriers were compared with 84 published values, for cleanly laid metals and a few silicides on 16 semiconductors, and their difference between two semiconductors under one contact was 0.42 eV off (root mean square), or 0.38 eV without two partly finished cases. Diamond, SiC, GaN and ZnO were then set aside, as their barriers had been 0.6 to 1.2 eV off in separate checks of changing the contact, and on the other eleven it was 0.30 eV off, against 0.58 eV for predicting none, with barriers that were 0.16 eV too low on average, and nearly 0.4 eV on ZnS, ZnTe and CdTe. The difference between two contacts on one III–V crystal was worse than predicting none, and so was that between two nitrides or other such compounds on Si or Ge. On Ge, counting a later comparison, six of the seven contacts that were calculated under 0.35 eV measure 0.49 to 0.60. The ordered alloys, InAs, GaSb, AlSb, AlP, BP, BAs, BeTe, CdSe, the polar faces of CdS, compound contacts on any of these but Si and Ge, hole barriers, interface energies and the effect of changing the face are unchecked.", "properties": {"electron barrier": {"bar": "missed, with an error in a change of 0.42 eV, against a bar of 0.40 and 1.50 for predicting no change, once two partly finished cases are counted", "least_change_taken_as_resolved": "0.45 eV"}}, "failed": {"a barrier's change between two contacts on one III–V crystal": "an error in a change of 0.22 eV, against a bar of 0.40 and 0.17 for predicting no change", "a barrier's change between two nitrides or other such compounds on Si or Ge": "an error in a change of 0.36 eV, against a bar of 0.40 and 0.26 for predicting no change"}}, "known_limit": "Where our DFT code holds a lanthanide's 4f shell in the core, it uses pslibrary's PAW files with an added f projector. That projector was set by agreement with VASP, so a repeat in VASP isn't wholly independent.", "notes": ["the 4f electrons of Er are held in the core, as for a trivalent atom", "every interface is clean and at 0 K; the search lets the outer 3 to 4 Å of each crystal mix, which for a reactive metal can take up most or all of the contact, as that may be only 11 Å thick", "the search is short and can miss the lowest arrangement, and the barriers have no image lowering or band bending", "the k-mesh is shifted to leave out the zone's centre, so states at a band's very edge aren't sampled; a negative barrier means that the Fermi level lies in the band, and its size is rough", "VASP supplied the band edges' small steps from the k-mesh to the true extrema, and the spin–orbit shift", "the learned potential was given Y in place of Er"], "caution": "Some of these results are doubtful; see the notes after them.", "electron_barrier_eV": -0.39, "hole_barrier_eV": 1.81, "hse06_band_gap_eV": 1.41, "interface_energy_J_per_m2": -0.41, "values_are": "means over the cells", "cells_without_a_result": 0, "barrier_standard_error_eV": 0.36, "barrier_standard_error_is": "from the difference between a cell's two interfaces", "chemical_potentials_against_the_elements_eV": {"Cd": -0.76, "Se": -0.76, "Er": -0.93, "Si": -0.56}, "cells": [{"contact_face": "(11-20)", "contact_strains_percent": [6.7, -6.9], "area_angstrom2": 92.4, "formula": "Cd37Er24Se41Si30", "electron_barrier_eV": -0.39, "hole_barrier_eV": 1.81, "interface_energy_J_per_m2": -0.41, "rough_electron_barriers_at_the_semiconductors_upper_and_lower_faces_from_the_field_in_its_middle_eV": [-0.76, -0.03], "depth_of_the_deepest_atom_whose_bonding_differs_from_the_bulks_angstrom": 4.3, "k_mesh": [4, 2, 1], "largest_force_eV_per_angstrom": 0.028, "relaxation_settled": true, "thickest_mixed_layer_angstrom": 3.0, "contact_atoms": 54, "contact_atoms_over_3.6_angstrom_from_the_semiconductors": 33, "structure_from_the_learned_potential": {"lattice_angstrom": [[4.346, 7.089, 0.0], [-8.692, 7.089, 0.0], [1.073, -3.443, 36.676]], "species": ["Si", "Si", "Si", "Si", "Si", "Si", "Si", "Si", "Er", "Er", "Er", "Er", "Er", "Er", "Se", "Se", "Cd", "Se", "Se", "Se", "Cd", "Cd", "Se", "Se", "Cd", "Cd", "Se", "Cd", "Cd", "Se", "Cd", "Se", "Cd", "Se", "Cd", "Se", "Cd", "Se", "Cd", "Se", "Cd", "Se", "Cd", "Se", "Cd", "Se", "Cd", "Se", "Cd", "Se", "Cd", "Se", "Cd", "Se", "Cd", "Se", "Cd", "Se", "Cd", "Se", "Cd", "Se", "Cd", "Se", "Cd", "Se", "Cd", "Se", "Cd", "Se", "Cd", "Se", "Cd", "Se", "Cd", "Se", "Cd", "Se", "Cd", "Se", "Se", "Cd", "Er", "Se", "Cd", "Se", "Cd", "Se", "Cd", "Se", "Cd", "Se", "Se", "Er", "Er", "Er", "Er", "Er", "Si", "Si", "Si", "Si", "Si", "Si", "Si", "Si", "Si", "Si", "Er", "Er", "Er", "Er", "Er", "Er", "Si", "Si", "Si", "Si", "Si", "Si", "Si", "Si", "Si", "Si", "Er", "Er", "Er", "Er", "Er", "Er", "Si", "Si"], "cartesian_positions_angstrom": [[-3.371, 3.384, -15.25], [-1.203, 7.018, -15.204], [-3.71, 8.98, -15.277], [-5.867, 5.47, -15.239], [-7.491, 6.828, -14.218], [-1.725, 2.08, -14.154], [-5.304, 10.27, -14.094], [0.429, 5.651, -14.083], [-2.228, 5.094, -13.239], [0.806, 2.615, -13.021], [3.058, 6.196, -12.989], [-2.721, 10.872, -13.012], [0.123, 8.574, -12.93], [-5.018, 7.42, -12.935], [-2.445, 7.963, -12.018], [-4.537, 4.382, -11.911], [0.443, 5.235, -11.302], [-3.963, 12.238, -11.033], [1.789, 7.748, -10.772], [-6.628, 8.281, -10.8], [-1.704, 3.373, -10.568], [-6.02, 10.788, -10.443], [-2.211, 4.244, -8.084], [-2.118, 11.4, -8.372], [-6.57, 6.915, -8.294], [2.132, 7.006, -8.134], [2.195, 4.386, -7.95], [-2.252, 6.808, -7.625], [-0.182, 10.647, -6.869], [-0.031, 7.952, -6.913], [-4.137, 10.696, -6.904], [-4.452, 7.976, -6.948], [-0.002, 3.44, -6.838], [-0.006, 0.801, -6.975], [0.0, 7.088, -4.391], [0.0, 4.424, -4.391], [-4.346, 7.088, -4.391], [-4.346, 4.424, -4.391], [-4.346, 14.177, -4.391], [-4.346, 11.513, -4.391], [-2.173, 3.544, -3.136], [2.173, 7.968, -3.136], [-2.173, 10.633, -3.136], [-2.173, 7.968, -3.136], [-6.519, 10.633, -3.136], [-6.519, 7.968, -3.136], [2.173, 7.088, -0.627], [2.173, 4.424, -0.627], [-2.173, 7.088, -0.627], [-2.173, 4.424, -0.627], [-6.519, 7.088, -0.627], [-2.173, 11.513, -0.627], [0.0, 3.544, 0.627], [0.0, 0.879, 0.627], [0.0, 10.633, 0.627], [0.0, 7.968, 0.627], [-4.346, 10.633, 0.627], [-4.346, 7.968, 0.627], [-4.346, 14.177, 3.136], [-4.346, 11.513, 3.136], [0.0, 7.088, 3.136], [0.0, 4.424, 3.136], [-4.346, 7.088, 3.136], [-4.346, 4.424, 3.136], [-6.519, 10.633, 4.391], [-6.519, 7.968, 4.391], [-2.173, 3.544, 4.391], [2.173, 7.968, 4.391], [-2.173, 10.633, 4.391], [-2.173, 7.968, 4.391], [-6.801, 6.952, 6.795], [-2.169, 11.392, 6.987], [2.033, 7.18, 6.841], [2.41, 4.435, 7.019], [-2.076, 7.038, 6.843], [-2.137, 4.378, 6.916], [-4.171, 10.076, 8.036], [-4.46, 7.512, 7.943], [0.07, 3.553, 8.016], [-0.061, 7.978, 8.258], [-0.144, 0.834, 8.2], [-4.275, 3.554, 8.238], [3.329, 5.78, 9.921], [0.678, 4.774, 10.273], [-4.453, 7.31, 10.585], [-4.371, 10.304, 10.799], [-0.514, 8.115, 10.993], [-4.098, 3.77, 10.999], [-6.939, 9.448, 10.969], [-7.126, 6.646, 11.121], [-2.276, 6.002, 11.653], [2.26, 7.465, 11.909], [0.47, 3.056, 13.198], [-2.396, 2.96, 13.226], [-5.378, 5.291, 13.23], [-3.146, 8.751, 13.239], [0.325, 5.954, 13.469], [-8.433, 7.382, 13.534], [-3.644, 11.567, 14.29], [-2.622, 5.759, 14.326], [-5.716, 8.11, 14.349], [-0.573, 9.319, 14.377], [1.087, 7.999, 15.449], [-1.106, 4.361, 15.559], [-4.23, 6.89, 15.662], [-5.196, 12.795, 15.604], [-2.09, 10.506, 15.682], [-7.303, 9.37, 15.641], [-4.678, 9.874, 16.567], [-6.832, 6.324, 16.584], [-1.692, 7.519, 16.688], [-3.88, 3.972, 16.717], [1.245, 4.99, 17.014], [-0.889, 1.484, 16.977], [0.827, 8.07, 17.829], [-1.374, 4.53, 17.9], [-4.682, 12.533, 18.077], [-6.821, 8.973, 18.164], [-2.425, 10.763, 18.097], [-4.601, 7.238, 18.082], [-0.701, 9.371, 18.999], [-2.893, 5.862, 19.009], [2.334, 6.795, 19.074], [0.161, 3.23, 19.112], [-0.301, 6.333, 20.068], [-2.453, 2.757, 20.082], [-6.105, 11.046, 20.3], [-8.246, 7.495, 20.29], [-3.155, 8.667, 20.257], [-5.318, 5.133, 20.233], [-3.54, 11.654, 21.072], [-5.696, 8.069, 21.236]]}, "structure_relaxed_in_r2scan": {"lattice_angstrom": [[4.346, 7.089, 0.0], [-8.692, 7.089, 0.0], [1.073, -3.452, 36.491]], "species": ["Si", "Si", "Si", "Si", "Si", "Si", "Si", "Si", "Er", "Er", "Er", "Er", "Er", "Er", "Se", "Se", "Cd", "Se", "Se", "Se", "Cd", "Cd", "Se", "Se", "Cd", "Cd", "Se", "Cd", "Cd", "Se", "Cd", "Se", "Cd", "Se", "Cd", "Se", "Cd", "Se", "Cd", "Se", "Cd", "Se", "Cd", "Se", "Cd", "Se", "Cd", "Se", "Cd", "Se", "Cd", "Se", "Cd", "Se", "Cd", "Se", "Cd", "Se", "Cd", "Se", "Cd", "Se", "Cd", "Se", "Cd", "Se", "Cd", "Se", "Cd", "Se", "Cd", "Se", "Cd", "Se", "Cd", "Se", "Cd", "Se", "Cd", "Se", "Se", "Cd", "Er", "Se", "Cd", "Se", "Cd", "Se", "Cd", "Se", "Cd", "Se", "Se", "Er", "Er", "Er", "Er", "Er", "Si", "Si", "Si", "Si", "Si", "Si", "Si", "Si", "Si", "Si", "Er", "Er", "Er", "Er", "Er", "Er", "Si", "Si", "Si", "Si", "Si", "Si", "Si", "Si", "Si", "Si", "Er", "Er", "Er", "Er", "Er", "Er", "Si", "Si"], "cartesian_positions_angstrom": [[-3.338, 3.338, -15.158], [-1.178, 6.992, -15.16], [-3.716, 9.05, -15.21], [-5.887, 5.521, -15.161], [-7.536, 6.882, -14.128], [-1.689, 1.981, -14.081], [-5.313, 10.356, -14.02], [0.417, 5.602, -14.042], [-2.26, 5.144, -13.236], [0.832, 2.589, -13.002], [3.031, 6.185, -12.943], [-2.746, 10.882, -12.928], [0.111, 8.571, -12.942], [-5.035, 7.45, -12.912], [-2.462, 7.98, -12.039], [-4.554, 4.386, -11.923], [0.349, 5.167, -11.356], [-3.977, 12.267, -11.0], [1.717, 7.739, -10.768], [-6.584, 8.29, -10.778], [-1.814, 3.351, -10.689], [-6.106, 10.869, -10.469], [-2.176, 4.266, -8.142], [-2.083, 11.387, -8.342], [-6.583, 6.907, -8.356], [2.137, 6.999, -8.149], [2.224, 4.389, -7.902], [-2.247, 6.822, -7.645], [-0.105, 10.653, -6.893], [-0.024, 7.955, -6.902], [-4.123, 10.673, -6.92], [-4.454, 7.962, -6.943], [0.007, 3.44, -6.866], [0.002, 0.797, -6.971], [0.0, 7.088, -4.391], [0.0, 4.424, -4.391], [-4.346, 7.088, -4.391], [-4.346, 4.424, -4.391], [-4.346, 14.177, -4.391], [-4.346, 11.513, -4.391], [-2.173, 3.544, -3.136], [2.173, 7.968, -3.136], [-2.173, 10.633, -3.136], [-2.173, 7.968, -3.136], [-6.519, 10.633, -3.136], [-6.519, 7.968, -3.136], [2.173, 7.088, -0.627], [2.173, 4.424, -0.627], [-2.173, 7.088, -0.627], [-2.173, 4.424, -0.627], [-6.519, 7.088, -0.627], [-2.173, 11.513, -0.627], [0.0, 3.544, 0.627], [0.0, 0.879, 0.627], [0.0, 10.633, 0.627], [0.0, 7.968, 0.627], [-4.346, 10.633, 0.627], [-4.346, 7.968, 0.627], [-4.346, 14.177, 3.136], [-4.346, 11.513, 3.136], [0.0, 7.088, 3.136], [0.0, 4.424, 3.136], [-4.346, 7.088, 3.136], [-4.346, 4.424, 3.136], [-6.519, 10.633, 4.391], [-6.519, 7.968, 4.391], [-2.173, 3.544, 4.391], [2.173, 7.968, 4.391], [-2.173, 10.633, 4.391], [-2.173, 7.968, 4.391], [-6.775, 6.943, 6.828], [-2.165, 11.387, 6.982], [1.989, 7.113, 6.865], [2.358, 4.394, 6.91], [-2.083, 7.06, 6.885], [-2.13, 4.381, 6.924], [-4.242, 10.178, 8.08], [-4.462, 7.586, 7.972], [0.081, 3.519, 8.054], [-0.064, 7.985, 8.302], [-0.169, 0.78, 8.2], [-4.271, 3.548, 8.271], [3.388, 5.887, 10.097], [0.789, 4.846, 10.207], [-4.421, 7.288, 10.631], [-4.304, 10.404, 10.815], [-0.524, 8.191, 11.124], [-4.126, 3.8, 11.055], [-6.86, 9.523, 10.986], [-7.114, 6.712, 11.204], [-2.242, 6.011, 11.703], [2.253, 7.469, 12.065], [0.416, 3.088, 13.124], [-2.382, 3.054, 13.24], [-5.383, 5.318, 13.331], [-3.156, 8.762, 13.341], [0.235, 5.935, 13.486], [-8.404, 7.447, 13.602], [-3.608, 11.588, 14.301], [-2.664, 5.84, 14.346], [-5.695, 8.126, 14.389], [-0.563, 9.372, 14.345], [1.085, 8.009, 15.408], [-1.146, 4.431, 15.54], [-4.25, 6.899, 15.76], [-5.173, 12.786, 15.635], [-2.073, 10.492, 15.669], [-7.268, 9.315, 15.738], [-4.659, 9.868, 16.562], [-6.832, 6.324, 16.594], [-1.693, 7.548, 16.662], [-3.887, 4.021, 16.696], [1.244, 4.977, 16.967], [-0.894, 1.453, 16.949], [0.828, 8.086, 17.772], [-1.38, 4.558, 17.854], [-4.664, 12.498, 18.063], [-6.798, 8.914, 18.129], [-2.435, 10.787, 18.077], [-4.712, 7.311, 18.171], [-0.699, 9.377, 18.937], [-2.911, 5.902, 18.931], [2.327, 6.767, 18.993], [0.161, 3.208, 19.007], [-0.303, 6.368, 19.968], [-2.458, 2.768, 19.966], [-6.12, 11.006, 20.192], [-8.271, 7.454, 20.202], [-3.125, 8.676, 20.195], [-5.282, 5.12, 20.178], [-3.541, 11.641, 20.828], [-5.702, 8.07, 21.028]]}}], "notes_on_the_results": {"notes": ["in cell 1 the two interfaces together are rich in the semiconductor's anions, as the search could choose among a face's endings and add atoms; a real contact with fewer to draw on could have another barrier", "the chemical potentials given are in the middle of the range that the two crystals allow; the search could add or remove atoms at those, as if from a reservoir, and the interface energy includes what that gained; had the two crystals been their only source, with pure elements left over, the same cells would give about 0.3 J/m², or less if those elements reacted in turn", "at electron barriers under 0.16 eV the Fermi level is inside r²SCAN's own conduction band, whose electrons may hold the barrier up", "in its cell the two crystals have mixed, so the interface isn't abrupt: the barrier there is that of the mixed layer found, and not of the contact's own crystal and face, and the interface energy includes the heat of that reaction, as far as this thin cell and short search let it go", "the calculated gap is 0.2 to 0.4 eV narrower than the measured one"]}, "run_times": ["structure search with the learned potential PET-MAD (132 atoms): 775 s on 16 vCPUs (AMD EPYC).", "r²SCAN relaxation in our DFT code (132 atoms): 340 s on 16 vCPUs (AMD EPYC).", "r²SCAN single point in our DFT code (132 atoms): 1,160 s on 16 vCPUs (Intel Xeon)."]}